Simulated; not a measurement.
{"formula": "KPdHCl6", "space_group": "P-1", "property": "relaxed structure and formation energy", "method": {"name": "r²SCAN+rVV10", "program": "dft"}, "notes": ["A learned potential took the relaxation's first steps, and DFT finished it. No distortion of lower symmetry was looked for, except any that an order of spins or orbitals brings, so the crystal may be unstable against one.", "The hull is built from a list of measured and predicted phases of these elements, in the same method. Most of those were relaxed by a learned potential and then loosely by DFT, which in a few left the potential's cell as it was.", "In our tests the cohesive energies of 22 transition metals missed by 0.4 eV per atom on average, and a compound carries its elements' errors in proportion.", "A label such as Cl1 counts that element's sites, in the structure's order.", "Our list of phases has no other structure of this formula, so none was compared.", "In our tests on compounds of Rh, Ir, Pd, Pt or Au with oxygen or a halogen, the gap in r²SCAN+rVV10 was typically 30 to 50% narrower than HSE06's, which may itself be too wide."], "caution": "Some of these results are doubtful; see the notes after them.", "structure": {"cell": {"a": 5.86, "b": 5.907, "c": 6.335, "alpha": 74.87, "beta": 75.58, "gamma": 93.33}, "sites": [["K", "1a", 0, 0, 0], ["Pd", "1h", 0.5, 0.5, 0.5], ["H", "1g", 0, 0.5, 0.5], ["Cl", "2i", 0.2596, 0.5542, 0.8316], ["Cl", "2i", 0.1654, 0.3125, 0.4488], ["Cl", "2i", 0.4353, 0.8597, 0.2797]], "relaxed_in": "r²SCAN+rVV10", "before_relaxation": {"source": "a calculated one from the Alexandria database", "space_group": "P-1", "cell": {"a": 6.042, "b": 6.302, "c": 7.576, "alpha": 65.43, "beta": 67.45, "gamma": 81.33}, "sites": [["K", "1a", 0, 0, 0], ["Pd", "1h", 0.5, 0.5, 0.5], ["H", "1g", 0, 0.5, 0.5], ["Cl", "2i", 0.1973, 0.5644, 0.7817], ["Cl", "2i", 0.2124, 0.33, 0.4577], ["Cl", "2i", 0.431, 0.866, 0.2644]]}}, "values": {"formation_energy_eV_per_atom": -0.982, "energy_above_hull_meV_per_atom": 50, "cohesive_energy_eV_per_atom": 2.71, "band_gap_eV": 1.18, "gap_is_direct": false, "least_direct_gap_eV": 1.29, "density_g_per_cm3": 2.94, "volume_Å3_per_atom": 22.58, "magnetic_order": "none", "dimensions_of_bonding": 3, "is_polar": false, "nearest_neighbours_Å": {"H–Cl": 1.56, "Pd–Cl": 2.33, "K–Cl": 3.28}, "neighbours": {"K": "10 Cl at 3.28 to 3.47 Å [2 more Cl at 4.04 Å]", "Pd": "6 Cl at 2.33 Å [PdCl₆ octahedron]", "H": "2 Cl at 1.56 Å (180° apart)", "Cl1": "1 Pd at 2.33 Å and 2 K at 3.31 and 3.39 Å", "Cl2": "1 H at 1.56 Å, 1 Pd at 2.33 Å and 1 K at 3.36 Å", "Cl3": "1 Pd at 2.33 Å and 2 K at 3.28 and 3.47 Å"}, "lowest_mixture_of_other_formulas": [{"formula": "K2PdCl6", "space_group": "Fm-3m", "share_of_atoms": 0.5, "formation_energy_eV_per_atom": -1.465, "structure_is_from": "the Materials Project"}, {"formula": "HCl", "space_group": "Cmc2_1", "share_of_atoms": 0.222, "formation_energy_eV_per_atom": -0.632, "structure_is_from": "the Materials Project"}, {"formula": "PdCl3", "space_group": "C2/c", "share_of_atoms": 0.222, "formation_energy_eV_per_atom": -0.661, "structure_is_by_analogy": true}, {"formula": "Cl2", "space_group": "Cmce", "share_of_atoms": 0.056, "formation_energy_eV_per_atom": -0.207, "structure_is_from": "the Materials Project"}], "energy_above_that_mixture_meV_per_atom": 50}, "notes_on_the_results": {"notes": ["The crystal's relaxation moved far from the starting structure.", "The formation energy is relative to bcc K, fcc Pd (ferromagnetic in r²SCAN+rVV10, unlike the real metal; the moments lower that metal by about 10 meV per Pd atom), H₂ molecules and Cl₂ molecules.", "No moments survive from a start with parallel spins.", "The band gap is indirect, from the zone-boundary point k = (0.5, −0.5, 0) to the zone-boundary point k = (0.5, 0.5, 0.5). The least direct gap lies at a point near k = (0.18, −0.25, 0.16). Here k is in the reciprocal axes of the conventional cell."], "on_the_method": {"known_error": "On compounds with a large volume per atom in our tests, it missed measured formation enthalpies by 0.06 eV per atom and volumes by 1.7% on average. Its competing phases and elements may have used any of our builds. Put on one zero, their energies agreed within 0.13 meV per atom in nine of ten, but about one magnetic run in fifty ended in another state."}}, "run_times": {"relaxation_and_ground_state": ["The learned potential PET-MAD, first guess at the structure, which DFT may not use (9 atoms): 11 s on 4 vCPUs (Intel Xeon).", "r²SCAN+rVV10 single point (9 atoms, 45 k-points, spin-polarised): 20 s on 4 vCPUs (Intel Xeon).", "r²SCAN+rVV10 single point (9 atoms, 200 k-points): 6 s on 16 vCPUs (Intel Xeon).", "r²SCAN+rVV10 relaxation, 2 runs (9 atoms): 6 s (48 k-points, 2 steps) and 9 s (45 k-points, 9 steps) on 16 vCPUs (Intel Xeon).", "r²SCAN+rVV10 single point with band energies, 2 runs (9 atoms, 48 k-points): 7 s (bands at 60 k-points) and 10 s (bands at 180 k-points) on 16 vCPUs (Intel Xeon).", "r²SCAN+rVV10 single point with band energies (9 atoms, 48 k-points, bands at 15 k-points): 13 s on 4 vCPUs (Intel Xeon).", "Together these used 13 vCPU-minutes."]}}